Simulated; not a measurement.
{"formula": "YPSe3S", "space_group": "P-1", "property": "spin–orbit splittings at the band edges", "method": {"name": "r²SCAN with spin–orbit coupling", "program": "dft", "known_error": "In our tests on 11 semiconductors with no atom heavier than tellurium, r²SCAN's split-off energies were typically 5% under the measured ones (in Carrier and Wei, arXiv:cond-mat/0403409), while its gaps are usually too narrow, and its spin splittings have had only one test against measurement (Sakano et al., arXiv:1205.3005)."}, "notes": ["The bands, and so the gap, were made self-consistent with spin–orbit coupling, with no atom moved.", "The crystal has an inversion, which with time reversal keeps every level twofold, so no band's spins are split.", "Coordinates of k are in the reciprocal axes of the conventional cell.", "The remaining notes are on the crystal's structure and ground state.", "The gap in r²SCAN+rVV10 is typically 20 to 30% too narrow, by our tests."], "caution": "The crystal's structure or ground state is in some doubt; see the notes after the results.", "values": {"r²SCAN_gap_without_the_coupling_eV": 1.6, "r²SCAN_gap_with_the_coupling_eV": 1.57, "valence_top_at": "Γ", "conduction_bottom_at": "near k = (0.07, 0.01, 0.27)", "valence_spin_splitting_meV": 0, "valence_spin_splitting_coefficient_α_eV_Å": 0, "conduction_spin_splitting_meV": 0, "conduction_spin_splitting_coefficient_α_eV_Å": 0}, "structure": {"cell": {"a": 6.588, "b": 6.67, "c": 7.165, "alpha": 87.01, "beta": 87.03, "gamma": 85.32}, "sites": [["Y", "2i", 0.2052, 0.2227, 0.0638], ["P", "2i", 0.3025, 0.754, 0.7974], ["Se", "2i", 0.0904, 0.0224, 0.736], ["Se", "2i", 0.3792, 0.7657, 0.0959], ["Se", "2i", 0.4275, 0.2619, 0.3874], ["S", "2i", 0.1156, 0.5235, 0.7722]], "relaxed_in": "r²SCAN+rVV10", "starting_structure": "a calculated one from the Open Quantum Materials Database"}, "ground_state": {"method": "r²SCAN+rVV10", "program": "dft", "energy_above_hull_meV_per_atom": 11, "magnetic_order": "none"}, "notes_on_the_results": {"notes": ["Without the coupling, neither edge is a threefold level that lies clear of the other bands, so no split-off energy is given.", "The remaining notes are on the crystal's structure and ground state.", "Another structure of this formula, one from OQMD in space group P-1 too but with its atoms arranged differently, lies 9 meV per atom below the crystal."]}, "run_times": {"this_property": ["r²SCAN single point (12 atoms, 36 k-points): 14 s on 4 vCPUs (AMD EPYC).", "r²SCAN single point (12 atoms, 144 k-points): 12 s on 16 vCPUs (AMD EPYC).", "r²SCAN single point with band energies, 2 runs (12 atoms, 36 k-points): 8 s (bands at 55 k-points) and 15 s (bands at 140 k-points) on 16 vCPUs (AMD EPYC).", "r²SCAN single point with band energies (12 atoms, 36 k-points, bands at 15 k-points): 16 s on 4 vCPUs (AMD EPYC).", "r²SCAN+SOC single point with band energies (12 atoms, 36 k-points, with a search for the band edges over many further k-points): 24 s on 16 vCPUs (AMD EPYC).", "Together these used 18 vCPU-minutes."]}}